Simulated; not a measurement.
{"series": "Ions by the loss of I from TaIₙ, in the gas", "what_changes": "the number of I ligands, n", "about": "These values are gathered from the members' own records, and the series may have further members that aren't given here. A pair of members is compared in the methods that have both. The methods disagree on it if two put it in opposite orders, each by more than any stated margin, and it's otherwise too close to tell if one is within that margin. Signs are counted likewise. A percentage is null where the mean size is within the margin. Agreement between methods doesn't show that they're right.", "quantities": [{"quantity": "the threshold at 0 K of dissociative attachment, with the electron on what is lost, in eV", "methods_and_checks": ["A threshold is the least energy that an electron has to bring for the parts at rest, with no barrier or resonance calculated, and a negative one means that the step gives out energy. Single points in PySCF, in a triple-zeta basis with diffuse functions (quadruple zeta for CCSD(T)), on ωB97X-D3(BJ) structures, with a shared spin–orbit shift and, unless the value is vertical, zero-point energy. A member may never have been made. Each ion has the lowest form that any start reached. Other isomers weren't searched for, and may lie lower. Thresholds of attachment aren't checked against measurements."], "members": [{"member": "e⁻ + TaI → Ta + I⁻", "note": "The methods disagree on the spin of TaI: the triplet is lower in ωB97M-V, by up to 0.12 eV. The relaxed TaI is taken as the quintet in every method. The spin–orbit shift, which is only rough for a transition metal's ions, is 0.26 eV for this value. Its own record has more doubts.", "PBE0-D3(BJ)": -0.18, "r²SCAN-D4": -0.05, "B2GP-PLYP-D3(BJ)": -0.42}, {"member": "e⁻ + TaI2 → TaI + I⁻", "note": "The methods disagree on the spin of TaI: the triplet is lower in ωB97M-V, by up to 0.12 eV. The relaxed TaI is taken as the quintet in every method. The doublet of TaI2 lies too close to its quartet to be sure of its spin.", "PBE0-D3(BJ)": 0.97, "r²SCAN-D4": 0.95, "B2GP-PLYP-D3(BJ)": 1.24, "CCSD(T)": 1.06}, {"member": "e⁻ + TaI3 → TaI2 + I⁻", "note": "The singlet of TaI3 lies too close to its triplet to be sure of its spin. The doublet of TaI2 lies too close to its quartet to be sure of its spin.", "ωB97M-V": 0.38, "PBE0-D3(BJ)": 0.42, "r²SCAN-D4": 0.42, "B2GP-PLYP-D3(BJ)": 0.59, "CCSD(T)": 0.34}, {"member": "e⁻ + TaI4 → TaI3 + I⁻", "note": "The singlet of TaI3 lies too close to its triplet to be sure of its spin.", "ωB97M-V": 0.04, "PBE0-D3(BJ)": 0.21, "r²SCAN-D4": 0.16, "B2GP-PLYP-D3(BJ)": 0.5, "CCSD(T)": 0.11}, {"member": "e⁻ + TaI5 → TaI4 + I⁻", "ωB97M-V": -1.26, "PBE0-D3(BJ)": -0.95, "r²SCAN-D4": -1.02, "CCSD(T)": -1.13}]}, {"quantity": "the threshold at 0 K of dissociative ionisation, in eV", "methods_and_checks": ["A threshold is the least energy that an electron has to bring for the parts at rest, with no barrier or resonance calculated, and a negative one means that the step gives out energy. Single points in PySCF, in a triple-zeta basis with diffuse functions (quadruple zeta for CCSD(T)), on ωB97X-D3(BJ) structures, with a shared spin–orbit shift and, unless the value is vertical, zero-point energy. A member may never have been made. Each ion has the lowest form that any start reached. Other isomers weren't searched for, and may lie lower. The check that follows covers only the members that are marked as within it. On 16 measured thresholds of dissociative ionisation (of halomethanes, three hydrides and three carbonyls), ωB97M-V is off by a mean of 0.25 eV (2.1%), which passes the limit of 3% that was set beforehand, as do its trends."], "members": [{"member": "e⁻ + TaI → Ta⁺ + I + 2 e⁻", "note": "The methods disagree on the spin of TaI: the triplet is lower in ωB97M-V, by up to 0.12 eV. The relaxed TaI is taken as the quintet in every method. The spin–orbit shift, which is only rough for a transition metal's ions, is 0.36 eV for this value. Its own record has more doubts.", "ωB97M-V": 9.89, "PBE0-D3(BJ)": 10.19, "r²SCAN-D4": 10.2, "B2GP-PLYP-D3(BJ)": 10.11, "CCSD(T)": 9.92}, {"member": "e⁻ + TaI2 → TaI⁺ + I + 2 e⁻", "note": "The spin–orbit shift, which is only rough for a transition metal's ions, is 0.34 eV for this value. The doublet of TaI2 lies too close to its quartet to be sure of its spin.", "ωB97M-V": 10.8, "PBE0-D3(BJ)": 10.9, "r²SCAN-D4": 10.9, "B2GP-PLYP-D3(BJ)": 10.96, "CCSD(T)": 10.86}, {"member": "e⁻ + TaI3 → TaI2⁺ + I + 2 e⁻", "note": "The spin–orbit shift, which is only rough for a transition metal's ions, is 0.34 eV for this value. The singlet of TaI3 lies too close to its triplet to be sure of its spin.", "ωB97M-V": 10.7, "PBE0-D3(BJ)": 10.72, "r²SCAN-D4": 10.69, "B2GP-PLYP-D3(BJ)": 10.7, "CCSD(T)": 10.64}, {"member": "e⁻ + TaI4 → TaI3⁺ + I + 2 e⁻", "ωB97M-V": 10.12, "PBE0-D3(BJ)": 10.17, "r²SCAN-D4": 10.07, "B2GP-PLYP-D3(BJ)": 10.19, "CCSD(T)": 9.96}, {"member": "e⁻ + TaI5 → TaI4⁺ + I + 2 e⁻", "ωB97M-V": 8.55, "PBE0-D3(BJ)": 8.66, "r²SCAN-D4": 8.53, "B2GP-PLYP-D3(BJ)": 8.63, "CCSD(T)": 8.4}], "agreement": {"margin": 0.05, "all methods": {"on_each_member's_sign": {"agree": 5, "disagree": 0}, "on_each_pair's_order": {"agree": 9, "disagree": 1}}, "PBE0-D3(BJ) against ωB97M-V": {"on_each_member's_sign": {"agree": 5, "disagree": 0}, "on_each_pair's_order": {"agree": 9, "disagree": 0, "too_close_to_tell": 1}, "mean_difference": 0.116, "mean_absolute_difference_as_percent_of_the_mean_size": 1.2, "mean_absolute_difference_in_changes_between_members_as_percent_of_their_mean_size": 11.7}, "r²SCAN-D4 against ωB97M-V": {"on_each_member's_sign": {"agree": 5, "disagree": 0}, "on_each_pair's_order": {"agree": 9, "disagree": 1}, "mean_difference": 0.066, "mean_absolute_difference_as_percent_of_the_mean_size": 1.0, "mean_absolute_difference_in_changes_between_members_as_percent_of_their_mean_size": 15.8}, "B2GP-PLYP-D3(BJ) against ωB97M-V": {"on_each_member's_sign": {"agree": 5, "disagree": 0}, "on_each_pair's_order": {"agree": 10, "disagree": 0}, "mean_difference": 0.106, "mean_absolute_difference_as_percent_of_the_mean_size": 1.1, "mean_absolute_difference_in_changes_between_members_as_percent_of_their_mean_size": 10.0}, "CCSD(T) against ωB97M-V": {"on_each_member's_sign": {"agree": 5, "disagree": 0}, "on_each_pair's_order": {"agree": 9, "disagree": 0, "too_close_to_tell": 1}, "mean_difference": -0.056, "mean_absolute_difference_as_percent_of_the_mean_size": 0.9, "mean_absolute_difference_in_changes_between_members_as_percent_of_their_mean_size": 11.7}}}, {"quantity": "the threshold at 0 K of dissociative attachment, with the electron on what remains, in eV", "methods_and_checks": ["A threshold is the least energy that an electron has to bring for the parts at rest, with no barrier or resonance calculated, and a negative one means that the step gives out energy. Single points in PySCF, in a triple-zeta basis with diffuse functions (quadruple zeta for CCSD(T)), on ωB97X-D3(BJ) structures, with a shared spin–orbit shift and, unless the value is vertical, zero-point energy. A member may never have been made. Each ion has the lowest form that any start reached. Other isomers weren't searched for, and may lie lower. Thresholds of attachment aren't checked against measurements."], "members": [{"member": "e⁻ + TaI → Ta⁻ + I", "note": "The methods disagree on the spin of TaI: the triplet is lower in ωB97M-V, by up to 0.12 eV. The relaxed TaI is taken as the quintet in every method. The spin–orbit shift, which is only rough for a transition metal's ions, is 0.26 eV for this value. Its own record has more doubts.", "ωB97M-V": 2.4, "PBE0-D3(BJ)": 2.65, "r²SCAN-D4": 2.73, "B2GP-PLYP-D3(BJ)": 2.7, "CCSD(T)": 2.31}, {"member": "e⁻ + TaI2 → TaI⁻ + I", "note": "The spin–orbit shift, which is only rough for a transition metal's ions, is 0.59 eV for this value. The doublet of TaI2 lies too close to its quartet to be sure of its spin.", "ωB97M-V": 1.92, "PBE0-D3(BJ)": 2.36, "r²SCAN-D4": 2.45, "B2GP-PLYP-D3(BJ)": 2.35, "CCSD(T)": 2.1}, {"member": "e⁻ + TaI3 → TaI2⁻ + I", "note": "The methods disagree on the spin of TaI2⁻: the quintet is lower in PBE0-D3(BJ) and r²SCAN-D4, by up to 0.16 eV. The relaxed TaI2⁻ is taken as the triplet in every method. The spin–orbit shift, which is only rough for a transition metal's ions, is 0.46 eV for this value. Its own record has more doubts.", "ωB97M-V": 1.26, "PBE0-D3(BJ)": 1.74, "r²SCAN-D4": 1.88, "B2GP-PLYP-D3(BJ)": 1.66, "CCSD(T)": 1.4}, {"member": "e⁻ + TaI4 → TaI3⁻ + I", "PBE0-D3(BJ)": 1.21, "r²SCAN-D4": 1.26, "B2GP-PLYP-D3(BJ)": 1.6, "CCSD(T)": 1.11}, {"member": "e⁻ + TaI5 → TaI4⁻ + I", "note": "ωB97M-V is 0.35 eV from CCSD(T) for this value, so the main value is unsure. CCSD(T) is unsure, since its triples move it by 0.66 eV for this value.", "ωB97M-V": -0.95, "PBE0-D3(BJ)": -0.39, "r²SCAN-D4": -0.39, "B2GP-PLYP-D3(BJ)": 0.04, "CCSD(T)": -0.6}]}]}